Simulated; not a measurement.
{"formula": "KZnP", "space_group": "P-6m2", "property": "spin–orbit splittings at the band edges", "method": {"name": "r²SCAN with spin–orbit coupling", "program": "dft", "known_error": "In our tests on 11 semiconductors with no atom heavier than tellurium, r²SCAN's split-off energies were typically 5% under the measured ones (in Carrier and Wei, arXiv:cond-mat/0403409), while its gaps are usually too narrow, and its spin splittings have had only one test against measurement (Sakano et al., arXiv:1205.3005)."}, "notes": ["The bands, and so the gap, were made self-consistent with spin–orbit coupling, with no atom moved.", "The remaining notes are on the crystal's structure and ground state.", "The gap in r²SCAN+rVV10 is typically 20 to 30% too narrow, by our tests."], "values": {"r²SCAN_gap_without_the_coupling_eV": 1.2, "r²SCAN_gap_with_the_coupling_eV": 1.19, "valence_top_at": "A", "conduction_bottom_at": "L", "valence_spin_splitting_meV": 0, "valence_spin_splitting_coefficient_α_eV_Å": "under 0.05", "conduction_spin_splitting_meV": 0, "conduction_spin_splitting_coefficient_α_eV_Å": "under 0.05"}, "structure": {"cell": {"a": 4.04, "c": 5.06}, "sites": [["K", "1a", 0, 0, 0], ["Zn", "1d", "1/3", "2/3", 0.5], ["P", "1f", "2/3", "1/3", 0.5]], "relaxed_in": "r²SCAN+rVV10", "starting_structure": "a calculated one from the Alexandria database"}, "ground_state": {"method": "r²SCAN+rVV10", "program": "dft", "energy_above_hull_meV_per_atom": 8, "magnetic_order": "none"}, "notes_on_the_results": {"notes": ["Without the coupling, neither edge is a threefold level that lies clear of the other bands, so no split-off energy is given.", "Spins at the valence edge: the band's two branches lie within 1 meV of each other. Near A they have no splitting that is linear in k, or one with a coefficient under 0.05 eV Å.", "Spins at the conduction edge: the band's two branches lie within 1 meV of each other. Near L they have no splitting that is linear in k, or one with a coefficient under 0.05 eV Å. The fit gives about 0.017, which is too small to be resolved here.", "The remaining notes are on the crystal's structure and ground state.", "The crystal lies 8 meV per atom above another structure of this formula, a measured one (COD 7221374) in space group P6_3/mmc."]}, "run_times": {"this_property": ["r²SCAN single point, 2 runs (3 atoms): 7 s (648 k-points) and 9 s (180 k-points) on 4 vCPUs (Intel Xeon).", "r²SCAN single point with band energies, 2 runs (3 atoms, 180 k-points): 5 s (bands at 11 k-points) and 8 s (bands at 79 k-points) on 4 vCPUs (Intel Xeon).", "r²SCAN+SOC single point with band energies (3 atoms, 180 k-points, with a search for the band edges over many further k-points): 18 s on 4 vCPUs (Intel Xeon).", "Together these used 3.1 vCPU-minutes."]}}